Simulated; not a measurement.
{"formula": "Na2PtS2", "space_group": "Cmc2_1", "property": "refractive index and optical absorption", "method": {"name": "r²SCAN by independent particles, moved to HSE06's gap, without excitons, local fields, phonons or spin–orbit coupling", "program": "dft", "known_error": "In our tests on 54 crystals with direct gaps over 1.2 eV, it missed the refractive index measured below the gap by 3% on average, while Abbe numbers were about a quarter too high, and absorption near the edge was often only half the measured."}, "notes": ["If p, d or f levels of Pt form a band edge, spin–orbit coupling mixes them, which can brighten a weak or forbidden transition, though not one that parity forbids, and can shrink the spread between polarisations.", "The onsets share the error of HSE06's gap. In our tests on nine compounds of Pd, Pt or Ir without moments, none an oxide, fluoride or chloride, HSE06 missed the measured gap by 0.3 eV on average, either way.", "Coordinates of k are in the reciprocal axes of the conventional cell.", "The remaining notes are on the crystal's structure and ground state.", "The gap in r²SCAN is typically 20 to 30% too narrow, by our tests."], "caution": "Some of these results are doubtful; see the notes after them.", "structure": {"cell": {"a": 3.56, "b": 10.368, "c": 10.844}, "sites": [["Na", "4a", 0, 0.0676, 0], ["Na", "4a", 0, 0.3282, 0.2156], ["Pt", "4a", 0, 0.3647, 0.8772], ["S", "4a", 0, 0.0506, 0.2593], ["S", "4a", 0, 0.2198, 0.4955]], "relaxed_in": "r²SCAN", "starting_structure": "a calculated one from the Materials Project"}, "values": {"refractive_index_at_long_wavelengths": 2.39, "electronic_permittivity": 5.7, "refractive_index_at_589_nm": 2.57, "refractive_index_at_589_nm_by_polarisation": {"along a": 2.93, "along b": 2.28, "along c": 2.43}, "birefringence_at_long_wavelengths": 0.529, "birefringence_at_589_nm": 0.651, "abbe_number": null, "onset_of_direct_absorption_at_1_per_μm_eV": 2.92, "onset_above_band_gap_eV": 0.67, "onset_of_direct_absorption_at_10_per_μm_eV": 3.12, "direct_absorption_at_589_nm_per_μm": 0, "efficiency_of_an_ideal_solar_cell_0.5_μm_thick_by_direct_absorption_percent": 4.4}, "ground_state": {"method": "r²SCAN", "program": "dft", "energy_above_hull_meV_per_atom": 0, "magnetic_order": "none"}, "notes_on_the_results": {"notes": ["Every transition is moved up by 0.88 eV, which makes the least direct gap 2.80 eV, as in HSE06. The band gap in HSE06 is 2.25 eV, and without phonons nothing is absorbed between the two.", "The transition across r²SCAN's least direct gap, at a point near k = (0.21, 0, 0), is weak: its Kane energy 2|p|²/m is 0.06 eV, as a mean over polarisations (0.00 along a, 0.17 along b and 0.00 along c). The first transition at that point whose mean Kane energy is 1 eV or more lies 1.48 eV higher.", "Some polarisation reaches 1 per μm at 2.83 eV, and at 2.94 eV all of them do, a spread of 0.11 eV. By axis, it is first reached at 2.94 eV along a, 2.83 eV along b and 2.93 eV along c.", "Up to 10 eV, the mean ε₂, smoothed, has peaks of 4.0 at 3.5 eV, 9.4 at 4.3 eV and 6.9 at 7.1 eV.", "The mean index rises by 0.1770 from 656 to 486 nm, for an Abbe number of 8.8, which doesn't count, since with phonons the crystal would absorb some of that light across its indirect gap.", "Sunlight (AM1.5G) offers 9.8 mA/cm² above the band gap of 2.25 eV, of which a film 500 nm thick on a mirror, with no reflection at its front, absorbs 2.5 by direct transitions. With only the radiative loss of a perfect absorber with that gap, a film's efficiency would be 4.4%. With so indirect a gap a real film also absorbs with a phonon's help, as silicon does, and could be far more efficient.", "Spin–orbit coupling, which is left out, narrows the least direct gap by 0.09 eV, and may move the onsets by as much."]}, "run_times": {"this_property": ["HSE06 single point with band energies (10 atoms, 96 k-points, bands at 2 k-points): 39 s on 16 vCPUs (AMD EPYC).", "r²SCAN single point with independent-particle optics, 2 runs (10 atoms, 80 k-points): 16 s (1 k-point for the optics, 27 empty bands) and 3.3 min (49 empty bands) on 4 vCPUs (AMD EPYC).", "Together these used 25 vCPU-minutes."]}}